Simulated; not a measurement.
{"formula": "Si2H6Se", "space_group": "P4_32_12", "property": "refractive index and optical absorption", "method": {"name": "r²SCAN+rVV10 by independent particles, moved to HSE06's gap, without excitons, local fields, phonons or spin–orbit coupling", "program": "dft", "known_error": "In our tests on three crystals of molecules or rare-gas atoms the refractive index was 6 to 9% too high, partly because their relaxed cells are denser than the measured ones."}, "notes": ["The onsets rest on HSE06's gap, which is too narrow in such crystals, and leave out excitons, which lower a real edge and so take back much of that error, or reverse it. In our two tests, that gap lay 0.3 and 0.4 eV above the measured edge of absorption.", "The remaining notes are on the crystal's structure and ground state.", "In a crystal of molecules, the gap in r²SCAN+rVV10 was typically 35 to 45% narrower than by G₀W₀ in our tests."], "values": {"refractive_index_at_long_wavelengths": 1.85, "electronic_permittivity": 3.41, "refractive_index_at_589_nm": 1.89, "refractive_index_at_589_nm_by_polarisation": {"across c": 1.87, "along c": 1.94}, "birefringence_at_long_wavelengths": 0.059, "birefringence_at_589_nm": 0.067, "abbe_number": 26, "onset_of_direct_absorption_at_1_per_μm_eV": 4.96, "onset_above_band_gap_eV": 0.14, "onset_of_direct_absorption_at_10_per_μm_eV": 5.2, "direct_absorption_at_589_nm_per_μm": 0, "efficiency_of_an_ideal_solar_cell_0.5_μm_thick_by_direct_absorption_percent": 0.0}, "structure": {"cell": {"a": 8.152, "c": 15.261}, "sites": [["Si", "8b", 0.0972, 0.2642, 0.1469], ["Si", "8b", 0.1607, 0.2751, 0.6607], ["H", "8b", 0.0305, 0.393, 0.6861], ["H", "8b", 0.0592, 0.756, 0.695], ["H", "8b", 0.1032, 0.1569, 0.8853], ["H", "8b", 0.0935, 0.1058, 0.662], ["H", "8b", 0.0843, 0.3847, 0.0747], ["H", "8b", 0.1827, 0.7319, 0.3245], ["Se", "8b", 0.1268, 0.7879, 0.9913]], "relaxed_in": "r²SCAN+rVV10", "starting_structure": "a calculated one from the Materials Project"}, "ground_state": {"method": "r²SCAN+rVV10", "program": "dft", "energy_above_hull_meV_per_atom": 0, "magnetic_order": "none"}, "notes_on_the_results": {"notes": ["Every transition is moved up by 0.62 eV, which makes the least direct gap 4.82 eV, as in HSE06. That is also its band gap.", "The transition across r²SCAN+rVV10's least direct gap, at Γ, is forbidden or nearly so: its Kane energy 2|p|²/m is under 0.01 eV. The first transition at that point whose mean Kane energy is 1 eV or more lies 0.11 eV higher.", "Some polarisation reaches 1 per μm at 4.93 eV, and at 5.02 eV all of them do, a spread of 0.09 eV. By axis, it is first reached at 5.02 eV across c and 4.93 eV along c.", "Up to 12 eV, the mean ε₂, smoothed by 0.1 eV, has peaks of 3.2 at 5.4 eV, 2.4 at 6.1 eV and 7.7 at 8.7 eV."]}, "run_times": {"this_property": ["HSE06 single point with band energies (72 atoms, 8 k-points, bands at 3 k-points): 64 s on 32 vCPUs (Intel Xeon).", "r²SCAN+rVV10 single point with independent-particle optics (72 atoms, 16 k-points, 335 bands, k·p interpolation between the k-points): 4.6 min on 16 vCPUs (Intel Xeon).", "r²SCAN+rVV10 single point with independent-particle optics (72 atoms, 16 k-points, 1 k-point for the optics, 123 empty bands): 43 s on 16 vCPUs (Intel Xeon).", "Together these used 2.0 vCPU-hours."]}}